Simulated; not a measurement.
{"formula": "Zn4OS3", "space_group": "P-43m", "property": "vacancy", "of": {"defect": "O vacancy", "charge": 0}, "method": {"name": "r²SCAN supercell, relaxed in a fixed cell", "program": "dft", "known_error": "In 25 pure metals the vacancy's energy was 0.3 eV from the measured one on average and up to 1.1 eV off, and O's in twelve oxides 0.8 eV and up to 1.9; no alloy or metallic compound was checked, and of magnetic compounds only two oxides, whose O vacancies were 0.3 and 0.9 eV too high."}, "notes": ["It is in a supercell of 64 atoms that repeats every 10.4 Å.", "In the compound the chemical potential of O is at most its element's, and wherever it is lower, the vacancy costs less by as much.", "Only the neutral defect was calculated, though in a crystal with a gap a charged one may cost less.", "The remaining notes are on the crystal's structure and ground state.", "The gap of an oxide of Zn, Cd, In or tetravalent Sn in r²SCAN is often half the real one."], "values": {"formation_energy_with_its_atom_put_in_its_element_eV": 4.5, "the_same_with_no_atom_moved_eV": 4.66, "element_as": "O₂ molecules", "change_of_net_moment_muB": 0.0}, "structure": {"cell": {"a": 5.178}, "sites": [["Zn", "4e", 0.2276, 0.2276, 0.2276], ["O", "1a", 0, 0, 0], ["S", "3c", 0, 0.5, 0.5]], "relaxed_in": "r²SCAN", "starting_structure": "a calculated one from the Open Quantum Materials Database"}, "ground_state": {"method": "r²SCAN", "program": "dft", "energy_above_hull_meV_per_atom": 79, "magnetic_order": "none"}, "notes_on_the_results": {"notes": ["Relaxing moves the nearest atoms: 4 Zn by between 0.27 Å inwards and 0.84 Å outwards. The distances that shorten by 0.4 Å or more, to under 3.6 Å, are 3 Zn–Zn from 3.33 to 2.83 Å and 3 Zn–Zn from 3.99 to 3.43 Å.", "The crystal's gap in r²SCAN is 1.54 eV, and the vacancy leaves no level deep in it, and no free electrons or holes. Its filled levels lie in the valence band or near it, so any electrons that it frees lie that low, which doesn't rule out a deep donor.", "A learned potential (PET-OMat) gave DFT its first guess. It also pushed the atoms around this vacancy to look for other minima, and the lowest that it reached in that way led DFT to the form that counts. Such a search can miss a still lower one. Also relaxed: the same site from its first guess, 0.12 eV higher (its largest move is Zn's 0.10 Å)."]}, "run_times": {"this_property": ["The learned potential PET-OMat, relaxations of a supercell with a vacancy (63 atoms, 1 defect position): 37 s on 16 vCPUs (AMD EPYC).", "r²SCAN relaxation in a fixed cell, 3 runs (2×2×2 k-mesh): from 13 s (64 atoms, 4 steps) to 20 s (63 atoms, 5 steps) on 16 vCPUs (AMD EPYC), summing to 47 s.", "r²SCAN single point, 6 runs (63 atoms): from 12 s to 19 s (both of those: 3×3×3 k-mesh) on 16 vCPUs (AMD EPYC), summing to 98 s.", "r²SCAN single point (63 atoms, 2×2×2 k-mesh): 30 s on 4 vCPUs (AMD EPYC).", "r²SCAN single point, 2 runs (8 atoms): 4 s (4×4×4 k-mesh) and 6 s (6×6×6 k-mesh) on 4 vCPUs.", "Together these used 51 vCPU-minutes.", "Its runs, timed or not, include those on the perfect crystal, but not any shared ones behind its element's energy."]}}